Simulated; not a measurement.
{"formula": "Fr2NaAmF6", "space_group": "Fm-3m", "property": "effective masses", "method": {"name": "r²SCAN without spin–orbit coupling or phonons, as the bare bands' conductivity masses, averaged over each edge's carriers at 300 K", "program": "The DFT code and BoltzTraP2 26.3.1"}, "notes": ["The distance to the next band is the least at one k-point, among the states within 0.1 eV of the edge.", "The masses are averaged over magnetic domains.", "A density-of-states mass is that of one band with both spins which would hold as many carriers.", "The moments are held in their order, which a real crystal may have lost at 300 K. Another order, even of nearly the same energy, can halve or double a heavy mass.", "Values are capped at 50 mₑ. A heavier mass is only rough, and the interpolation's noise can make it far too light.", "In reality an actinide's 5f bands are much changed by spin–orbit coupling and by correlation, which are left out, so the figures for any edge that is made of them are only a rough guide.", "The remaining notes are on the crystal's structure and ground state.", "Nearly all the compounds of Am and Fr from which the hull is built are copies of like elements' compounds, so a missing competing phase is likelier than usual.", "A partly filled 5f shell has several states in r²SCAN, and a calculation can end in one that is up to 0.1 eV per atom above the lowest, with another gap and another ranking of the magnetic orders. In our tests against measurement, r²SCAN bound trivalent americium too weakly, by about 0.8 eV for each Am atom, and tetravalent by 0.4. So it can make americium divalent where it really isn't.", "The ground state's moments on americium are the spins alone, without the orbital moments that spin–orbit coupling brings. In trivalent americium, the usual kind, the orbital moment cancels the spin, so americium may really have no moment.", "r²SCAN puts the filled 5f levels of americium too high and the empty ones too low, so the real gap may be much wider than r²SCAN's, as it was by 1.5 to 2 eV in our tests of three dioxides.", "With spin–orbit coupling a gap in r²SCAN is usually too narrow, so it needn't be nearer the real one than the gap without.", "r²SCAN can choose the wrong magnetic order, or give one to a crystal that really has none."], "caution": "Some of these results are doubtful; see the notes after them.", "values": {"electron_mass_mₑ": "over 50", "electron_density_of_states_mass_mₑ": 11, "effective_density_of_conduction_states_at_300_K_per_cm3": 9e+20, "conduction_bottom_at": "L", "distance_to_the_next_conduction_band_of_its_spin_eV": 2.26, "distance_to_the_conduction_bottom_of_the_other_spin_eV": 2.48, "hole_mass_mₑ": "over 50", "hole_density_of_states_mass_mₑ": 34, "effective_density_of_valence_states_at_300_K_per_cm3": 5e+21, "valence_top_at": "Γ", "distance_to_the_next_valence_band_of_its_spin_eV": 0.0, "distance_to_the_valence_top_of_the_other_spin_eV": "over 3"}, "structure": {"cell": {"a": 9.269}, "sites": [["Fr", "8c", 0.25, 0.25, 0.25], ["Na", "4a", 0, 0, 0], ["Am", "4b", 0.5, 0.5, 0.5], ["F", "24e", 0.2536, 0, 0]], "relaxed_in": "r²SCAN", "starting_structure": "a guess, made by putting other elements into another crystal's structure, with its cell estimated from like compounds, by learned potentials and a fit to DFT's volumes"}, "ground_state": {"method": "r²SCAN", "program": "dft", "energy_above_hull_meV_per_atom": 5, "magnetic_order": "ferromagnetic", "kind_of_order_is_decided_in_this_method": false}, "notes_on_the_results": {"notes": ["Electrons, whose edge lies at L: 51 mₑ in all directions. Their density-of-states mass, that of one band with both spins which would hold as many carriers as all their valleys do, is 10.9 mₑ. At the edge's own wavevector, the next band of its spin lies 4.11 eV higher. Among the states within 0.1 eV of the edge, that vertical distance falls to about 2.26 eV. The other spin's edge lies about 2.48 eV higher.", "Holes, whose edge lies at Γ: 140 mₑ in all directions. Their density-of-states mass, that of one band with both spins which would hold as many carriers as all their valleys do, is 34.0 mₑ. Two bands of one spin meet at the edge, to within 5 meV. The other spin's edge lies about 3.88 eV lower.", "The gap of these bands, 0.84 eV, is well under HSE06's, 3.64, so their edges may be other states than the real ones, or have other shapes.", "The remaining notes are on the crystal's structure and ground state.", "The magnetic order is undecided, since the lowest states are too close to rank with confidence.", "A distortion to a lower symmetry strains the crystal by up to 0.9% and shifts atoms by up to 0.04 Å, which is averaged out in the structure that is given."], "on_the_method": {"known_error": "We have no test on magnets or on bands as narrow as its electrons' and holes', whose masses depend strongly on the functional, and whose real carriers often hop as small polarons."}}, "run_times": {"this_property": ["r²SCAN single point with band energies, 4 runs (10 atoms, 6×6×6 k-mesh, spin-polarised): from 24 s (bands at 44 k-points) to 80 s (bands at 320 k-points) on 16 vCPUs (Intel Xeon), summing to 3.2 min.", "BoltzTraP2, band interpolation and Boltzmann transport (10 atoms, 4 bands, 44 irreducible k-points): 6 s on 4 vCPUs (AMD EPYC).", "Together these used 52 vCPU-minutes."]}}